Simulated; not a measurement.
{"formula": "La3Se4", "space_group": "I-43d", "property": "magnetic order and moments", "units": {"net spin moment": "μB per formula unit"}, "notes": ["The measured volume is a single paper's, mostly at room temperature, and other papers' can differ from it by 1 or 2%.", "A hybrid's magnetic order is among a few collinear orders from r²SCAN's search.", "A ground state's net spin moment is of the spins alone.", "A ground state's magnetic order is among collinear orders.", "The starting structure is a measured one from the Crystallography Open Database, with 14 atoms in the primitive cell.", "Each ground state has the lowest of a few collinear magnetic orders, which needn't be the real crystal's.", "A method without structure_from relaxed the crystal itself. Its time sums all of its runs on this crystal, with any search of magnetic orders. A method with structure_from starts from that ground state, whose runs its time leaves out, and so does one with relaxed_again_from, which then relaxes the crystal by its own method. Runs on elements and free atoms, which many crystals share, are mostly left out too. Machines differ, so like runs' times can differ severalfold. K-points are counted before symmetry."], "calculated": {"the local density approximation": [{"method": "LDA", "program": "our DFT code", "values": {"magnetic order": "none", "net spin moment": 0.0}, "volume_above_measured_percent": -5.9, "vCPU_hours": 0.92, "longest_run": "Our DFT code, LDA single point (28 atoms, 64 k-points, spin-polarised, light settings): 1.9 min on 16 vCPUs (AMD EPYC)"}], "GGAs": [{"method": "AM05", "program": "VASP 6.6.1", "values": {"magnetic order": "none", "net spin moment": 0.0}, "volume_above_measured_percent": -3.2}, {"method": "BLYP", "program": "our DFT code", "values": {"magnetic order": "none", "net spin moment": 0.0}, "volume_above_measured_percent": 8.5, "vCPU_hours": 0.99, "longest_run": "Our DFT code, BLYP single point (28 atoms, 54 k-points, spin-polarised, light settings): 66 s on 16 vCPUs (AMD EPYC)"}, {"method": "PBE", "program": "our DFT code", "values": {"magnetic order": "none", "net spin moment": 0.0}, "volume_above_measured_percent": 1.2, "vCPU_hours": 0.65, "longest_run": "Our DFT code, PBE single point (28 atoms, 64 k-points, spin-polarised, light settings): 47 s on 16 vCPUs (Intel Xeon)"}, {"method": "PBEsol", "program": "our DFT code", "values": {"magnetic order": "none", "net spin moment": 0.0}, "volume_above_measured_percent": -3.7, "vCPU_hours": 0.61, "longest_run": "Our DFT code, PBEsol single point (14 atoms, 5×5×5 k-mesh, spin-polarised, light settings): 53 s on 4 vCPUs (Intel Xeon)"}, {"method": "revPBE", "program": "our DFT code", "values": {"magnetic order": "none", "net spin moment": 0.0}, "volume_above_measured_percent": 3.5, "vCPU_hours": 0.96, "longest_run": "Our DFT code, revPBE single point (28 atoms, 64 k-points, spin-polarised, light settings): 1.7 min on 16 vCPUs (Intel Xeon)"}, {"method": "RPBE", "program": "our DFT code", "values": {"magnetic order": "none", "net spin moment": 0.0}, "volume_above_measured_percent": 4.5, "vCPU_hours": 1.6, "longest_run": "Our DFT code, RPBE single point (28 atoms, 64 k-points, spin-polarised, light settings): 2.6 min on 16 vCPUs (Intel Xeon)"}], "GGAs with dispersion forces": [{"method": "BEEF-vdW", "program": "VASP 6.6.1", "qualified_as": {"magnetic order": "undecided"}, "notes": ["The ground state's runs didn't search the filling of the open d or f shell, so a state of lower energy, perhaps with a gap, may have been missed."], "values": {"magnetic order": "ferromagnetic", "net spin moment": 0.5}, "volume_above_measured_percent": 3.5}, {"method": "optB86b-vdW", "program": "VASP 6.6.1", "values": {"magnetic order": "none", "net spin moment": 0.0}, "volume_above_measured_percent": -1.0}, {"method": "optB88-vdW", "program": "VASP 6.6.1", "values": {"magnetic order": "none", "net spin moment": 0.0}, "volume_above_measured_percent": 1.1}, {"method": "PBE+D3", "program": "our DFT code", "values": {"magnetic order": "none", "net spin moment": 0.0}, "volume_above_measured_percent": -2.7, "vCPU_hours": 0.94, "longest_run": "Our DFT code, PBE+D3 single point (28 atoms, 54 k-points, spin-polarised, light settings): 91 s on 16 vCPUs (AMD EPYC)"}, {"method": "rev-vdW-DF2", "program": "VASP 6.6.1", "values": {"magnetic order": "none", "net spin moment": 0.0}, "volume_above_measured_percent": -0.8}, {"method": "revPBE+D3", "program": "our DFT code", "values": {"magnetic order": "none", "net spin moment": 0.0}, "volume_above_measured_percent": -4.0, "vCPU_hours": 0.76, "longest_run": "Our DFT code, revPBE+D3 single point (28 atoms, 64 k-points, spin-polarised, light settings): 70 s on 16 vCPUs (AMD EPYC)"}, {"method": "rVV10", "program": "VASP 6.6.1", "values": {"magnetic order": "none", "net spin moment": 0.0}, "volume_above_measured_percent": 4.3}, {"method": "vdW-DF-cx", "program": "VASP 6.6.1", "values": {"magnetic order": "none", "net spin moment": 0.0}, "volume_above_measured_percent": -2.6}, {"method": "vdW-DF2", "program": "VASP 6.6.1", "values": {"magnetic order": "none", "net spin moment": 0.0}, "volume_above_measured_percent": 11.6}, {"method": "vdW-DF3-opt2", "program": "VASP 6.6.1", "values": {"magnetic order": "none", "net spin moment": 0.0}, "volume_above_measured_percent": -1.3}], "meta-GGAs": [{"method": "LAK", "program": "VASP 6.6.1", "qualified_as": {"magnetic order": "undecided"}, "notes": ["The ground state's runs didn't search the filling of the open d or f shell, so a state of lower energy, perhaps with a gap, may have been missed."], "values": {"magnetic order": "ferromagnetic", "net spin moment": 0.7}, "volume_above_measured_percent": 6.7}, {"method": "MS2", "program": "VASP 6.6.1", "values": {"magnetic order": "none", "net spin moment": 0.0}, "volume_above_measured_percent": -1.2}, {"method": "revTPSS", "program": "VASP 6.6.1", "values": {"magnetic order": "none", "net spin moment": 0.0}, "volume_above_measured_percent": -0.7}, {"method": "r²SCAN", "program": "our DFT code", "values": {"magnetic order": "none", "net spin moment": 0.0}, "volume_above_measured_percent": 1.5, "vCPU_hours": 1.4, "longest_run": "Our DFT code, r²SCAN single point (28 atoms, 64 k-points, spin-polarised, light settings): 2.5 min on 16 vCPUs (AMD EPYC)"}, {"method": "r²SCAN", "program": "VASP 6.6.1", "values": {"magnetic order": "none", "net spin moment": 0.0}, "volume_above_measured_percent": 1.5}, {"method": "r²SCAN+D3", "program": "our DFT code", "values": {"magnetic order": "none", "net spin moment": 0.0}, "volume_above_measured_percent": -0.4, "vCPU_hours": 0.76, "longest_run": "Our DFT code, r²SCAN+D3 single point (14 atoms, 5×5×5 k-mesh, spin-polarised, light settings): 63 s on 4 vCPUs (AMD EPYC)"}, {"method": "r²SCAN+D4", "program": "our DFT code", "values": {"magnetic order": "none", "net spin moment": 0.0}, "volume_above_measured_percent": 0.4, "vCPU_hours": 1.0, "longest_run": "Our DFT code, r²SCAN+D4 single point (28 atoms, 54 k-points, spin-polarised, light settings): 64 s on 16 vCPUs (Intel Xeon)"}, {"method": "r²SCAN+rVV10", "program": "our DFT code", "values": {"magnetic order": "none", "net spin moment": 0.0}, "volume_above_measured_percent": -0.1, "vCPU_hours": 1.2, "longest_run": "Our DFT code, r²SCAN+rVV10 single point (28 atoms, 64 k-points, spin-polarised, light settings): 73 s on 16 vCPUs (AMD EPYC)"}, {"method": "SCAN", "program": "VASP 6.6.1", "values": {"magnetic order": "none", "net spin moment": 0.0}, "volume_above_measured_percent": 1.1}], "hybrid functionals": [{"method": "B3LYP", "program": "our DFT code", "values": {"magnetic order": "none", "net spin moment": 0.0}, "volume_above_measured_percent": 5.9, "vCPU_hours": 5.0, "longest_run": "Our DFT code, B3LYP relaxation (14 atoms, 32 k-points, 5 steps): 4.3 min on 16 vCPUs (AMD EPYC)"}, {"method": "HSE06", "program": "our DFT code", "values": {"magnetic order": "none", "net spin moment": 0.0}, "volume_above_measured_percent": 0.0, "vCPU_hours": 5.8, "longest_run": "Our DFT code, HSE06 relaxation (14 atoms, 32 k-points, 4 steps): 7.2 min on 16 vCPUs (Intel Xeon)"}, {"method": "HSE06+D3", "program": "our DFT code", "values": {"magnetic order": "none", "net spin moment": 0.0}, "volume_above_measured_percent": -5.4, "vCPU_hours": 6.5, "longest_run": "Our DFT code, HSE06+D3 relaxation (14 atoms, 32 k-points, 6 steps): 6.3 min on 16 vCPUs (AMD EPYC)"}, {"method": "HSEsol", "program": "our DFT code", "values": {"magnetic order": "none", "net spin moment": 0.0}, "volume_above_measured_percent": -3.1, "vCPU_hours": 4.8, "longest_run": "Our DFT code, HSEsol relaxation (14 atoms, 32 k-points, 5 steps): 3.4 min on 16 vCPUs (AMD EPYC)"}, {"method": "PBE0", "program": "our DFT code", "values": {"magnetic order": "none", "net spin moment": 0.0}, "volume_above_measured_percent": 0.1, "vCPU_hours": 5.2, "longest_run": "Our DFT code, PBE0 relaxation (14 atoms, 32 k-points, 4 steps): 5.2 min on 16 vCPUs (Intel Xeon)"}, {"method": "r²SCAN0", "program": "our DFT code", "values": {"magnetic order": "none", "net spin moment": 0.0}, "volume_above_measured_percent": 0.7, "vCPU_hours": 5.0, "longest_run": "Our DFT code, r²SCAN0 relaxation (14 atoms, 32 k-points, 4 steps): 4.3 min on 16 vCPUs (AMD EPYC)"}, {"method": "r²SCANh", "program": "our DFT code", "values": {"magnetic order": "none", "net spin moment": 0.0}, "volume_above_measured_percent": 1.1, "vCPU_hours": 4.7, "longest_run": "Our DFT code, r²SCANh relaxation (14 atoms, 32 k-points, 4 steps): 3.2 min on 16 vCPUs (AMD EPYC)"}]}, "without_a_value": [{"methods": ["OFR2 in VASP"], "why": "Our set-up doesn't run it."}]}